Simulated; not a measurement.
{"formula": "Y3IrO6", "space_group": "R-3", "property": "point defect", "of": {"defect": "Cr on Ir's site", "site_is_one_of": [["Ir", "3a", 0, 0, 0], ["Ir", "3b", 0, 0, 0.5]]}, "method": {"name": "r²SCAN supercell at one k-point, searched from several starting structures in PBEsol, corrected for its size, and set against HSE06's band edges", "program": "VASP 6.6.1, with our DFT code for the band edges and the permittivity, and pydefect 0.10.1 for the correction", "known_error": "Twenty-nine levels of Ti to Cu, nearly all in tetrahedral semiconductors, were 0.2 eV from measured ones on average, but both in gaps of over 3.5 eV were 0.8 too high; formation energies were 0.5 eV off for Schottky and Frenkel pairs, nearly all in halides, and a like calculation of neutral oxygen vacancies was 0.8 eV off."}, "notes": ["Charges from +3 to −3 were calculated, in a supercell of 60 atoms whose images lie 9.7 Å apart. There, at one mean-value k-point, away from Γ, VASP relaxed 38 defect structures with PBEsol, and then, with r²SCAN, the best at each charge that the defect held. A relaxation stops, often at its first step in the second functional, once it is predicted to gain under 4 meV more in the first or 8 meV in the second, and that gain is counted. One that runs out of steps may have up to 50 meV left. The size correction (after Kumagai and Oba) uses a static permittivity of 13.2 to 13.6 by axis.", "The band edges are HSE06's, by our DFT code, 3.9 eV apart. Aligned by the mean electrostatic potential, HSE06's valence-band top lies 0.87 eV below r²SCAN's, and its conduction-band bottom 0.56 eV above r²SCAN's, whose gap is 2.42 eV with the supercell's settings. These values leave out spin–orbit coupling, which narrows the ground state's gap by 0.21 eV. Unless it is said below, a deep level stays put while those edges move, so its depth changes by that edge's shift.", "Only the nearest neighbours are listed, so longer bonds may be left out.", "The remaining notes are on the crystal's structure and ground state.", "In our tests on compounds of Rh, Ir, Pd, Pt or Au with oxygen or a halogen, the gap in r²SCAN was typically 30 to 50% narrower than HSE06's, which may itself be too wide.", "With spin–orbit coupling a gap in r²SCAN is usually too narrow, so it needn't be nearer the real one than the gap without."], "caution": "Some of these results are doubtful; see the notes after them.", "values": {"stable_charges": null, "transition_levels": null, "formation_energy_with_fermi_level_at_valence_band_top_eV": null, "formation_energy_with_fermi_level_in_mid_gap_eV": null}, "structure": {"cell": {"a": 9.669, "c": 9.996}, "sites": [["Y", "18f", 0.0464, 0.267, 0.1865], ["Ir", "3a", 0, 0, 0], ["Ir", "3b", 0, 0, 0.5], ["O", "18f", 0.0305, 0.197, 0.8939], ["O", "18f", 0.0366, 0.2094, 0.4017]], "relaxed_in": "r²SCAN", "starting_structure": "a calculated one from the Alexandria database"}, "ground_state": {"method": "r²SCAN", "program": "our DFT code", "energy_above_hull_meV_per_atom": 78, "magnetic_order": "none"}, "notes_on_the_results": {"notes": ["The defect's levels aren't settled, since at a charge of +3 and +1 a run didn't finish or didn't settle.", "The study goes on without counting those runs of the defect, so none of the numbers below is settled. That leaves no calculated state at a charge of +3 and +1, though one there may be stable. It may lie far lower, so any formation energy below may be far too high, and any charge beyond those that were calculated is a guess. As the Fermi level rises through the gap, the defect's charge goes from 0 to −2, then −3. (0/−2) lies 2.61 eV above the valence-band top and 1.24 eV below the conduction-band bottom. It takes more than one electron at once (negative U), and there the charge −1 lies 0.54 eV higher. (−2/−3) lies 3.40 eV above the valence-band top and 0.45 eV below the conduction-band bottom.", "At a charge of 0, with three unpaired electrons and 96% of the atoms' spin on one Cr, it has 6 O at 2.01 Å, where Ir had 6 O at 2.07 Å. At a charge of −2, with five unpaired electrons and 54% of the atoms' spin on one Cr, it has 6 O at 1.99 to 2.02 Å, where Ir had 6 O at 2.07 Å. At a charge of −3, with four unpaired electrons and 46% of the atoms' spin on one Cr, it has 6 O at 2.01 to 2.07 Å, where Ir had 6 O at 2.07 Å.", "Formation energy, not settled: −0.18 eV with the Fermi level in mid-gap (−0.18 eV at the valence-band top and −3.12 eV at the conduction-band bottom), under the conditions of growth that favour the defect most, with chemical potentials, counted from the elements at 0 K, of −4.14 eV for Cr and 0.00 eV for Ir, in equilibrium with elemental Ir, solid Y₂O₃ from the Materials Project, solid Y₂Ir₂O₇ from the Materials Project and solid YCrO₃ from the Materials Project. Where the energy is below zero, the defect would form until it had moved the Fermi level. These energies put the crystal 78 meV per atom above its competing phases of other formulas, so it is taken as level with them, which narrows the chemical potentials' range or fixes them.", "At a charge of −3 the defect can capture a hole from the valence-band top, which frees 3.40 eV. Its luminescence isn't settled, since its levels aren't, so these numbers are only for information. The atoms then move, by 2.1 amu^½ Å in mass-weighted distance, and give 0.73 eV to phonons, so the emission peaks at 2.66 eV. Of that relaxation, 0.30 eV is the correction for the cell's size, mostly for the ions' polarisation beyond it. The motion and its forces are only those within the cell. By the forces that set off that motion, the phonons' mean energy is 58 meV, and so the Huang–Rhys factor is 13. That makes the band 0.49 eV wide at half its height in the cold, and 0.54 eV at 300 K. The two states' parabolas cross 2.4 eV up, which is the classical barrier to capture without light. Any error in HSE06's gap passes into these energies.", "At a charge of +3 at least one starting structure didn't settle, or rearranged the whole cell, and is left out. It didn't settle on every site, so a lower one may have been missed. Where Cr has a partly filled d or f shell, its levels are less sure, since r²SCAN misplaces such a shell. The spin isn't settled, since with one unpaired electron the charge of −2 lies only about 0.03 eV higher than with five."]}, "run_times": {"this_property": ["Our DFT code, r²SCAN single point (20 atoms, 54 k-points): 11 s on 4 vCPUs (Intel Xeon 6975P-C).", "Our DFT code, HSE06 single point with band energies (20 atoms, 54 k-points, bands at 1 k-point): 72 s on 16 vCPUs (AMD EPYC).", "Our DFT code, r²SCAN single point with band energies (20 atoms, 81 k-points, bands at 4 k-points): 7 s on 4 vCPUs (AMD EPYC).", "Our DFT code, r²SCAN DFPT Γ-point phonons, permittivity and Born charges with their ground state (20 atoms, 54 k-points, further k-points of its own for the field's response): 2.7 min on 4 vCPUs (Intel Xeon 6975P-C).", "pydefect, finite-size charge corrections, 42 runs: 2 to 4 s each on 4 vCPUs (AMD EPYC), summing to 1.7 min.", "Its runs, timed or not, include those on the perfect crystal, and any on an element, but not those behind its hull of competing phases."]}}